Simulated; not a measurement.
{"formula": "Mg2Ge", "space_group": "Fm-3m", "property": "the elastic constants, and the bulk, shear and Young's moduli", "method": {"name": "small strains, starting from the crystal as relaxed in PBE+D3", "program": "our DFT code", "run_in": "PBE+D3", "as_run": ["Our DFT code strained the relaxed crystal, in PBE+D3."], "in_general": "The cell is strained slightly along each independent direction, its atoms are relaxed, and the elastic constants are read from the stresses, in the ground state's own method and magnetic order. The moduli are Hill's means for a dense polycrystal at 0 K. They say how a perfect crystal gives at first, and nothing of when it yields or breaks. Our DFT code, VASP or ABINIT gives the forces and stresses, and our own scripts fit the constants to them. Outside our DFT code they also relax the atoms, and they correct VASP's stress for its cutoff."}, "notes": ["Our DFT code strained the relaxed crystal, in PBE+D3."], "values": {"bulk_modulus_in_GPa": 55, "shear_modulus_in_GPa": 47, "Young's_modulus_in_GPa": 109}, "structure": {"cell": {"a": 6.324}, "sites": [["Mg", "8c", 0.25, 0.25, 0.25], ["Ge", "4a", 0, 0, 0]], "relaxed_in": "PBE+D3", "starting_structure": "a measured one from the Crystallography Open Database"}, "notes_on_the_results": {"notes": ["Elastic constants in GPa (atoms relaxed under strains of about 1%): C₁₁ = 117, C₁₂ = 23.9, C₄₄ = 47.0.", "A polycrystal, by Hill's mean: bulk modulus 54.8 GPa, shear modulus 46.7 GPa, Young's modulus 109 GPa, Poisson's ratio 0.17."]}, "run_times": {"this_calculation": ["Our DFT code, PBE+D3 relaxation in a fixed cell for the elastic constants, 2 runs (3 atoms, 17×17×17 k-mesh, 3 steps): 8 to 20 s each on 16 vCPUs (Intel Xeon)."]}}